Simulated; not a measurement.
{"series": "A molecule breaks one of a surface atom's bonds (the etchant: HF; the proton's relay: none; the atom's end groups: F₂; the atom's bonds to the solid: 2; the kind of bond: one to the solid)", "what_changes": "the surface and its site", "about": "These values are gathered from the members' own records, and the series may have further members that aren't given here. A pair of members is compared in the methods that have both. The methods disagree on it if two put it in opposite orders, each by more than any stated margin, and it's otherwise too close to tell if one is within that margin. Signs are counted likewise. A percentage is null where the mean size is within the margin. Agreement between methods doesn't show that they're right.", "quantities": [{"quantity": "the barrier from the lowest earlier minimum on the surface to the saddle, in eV", "methods_and_checks": ["Plane-wave PAW DFT on slabs in the DFT code, with no zero-point terms. A learned potential proposed the structures, r²SCAN+rVV10 converged them, and any other method is a single point on those. Where 17 saddles from the same search were set against experiments, mostly for small molecules on silicon and metals, r²SCAN+rVV10's energy from the gas was off by 0.38 eV on average (70% of their mean size), and too low in 16. Against seven measured activation energies of eliminations from silanes, halodisilanes and germanes in the gas, r²SCAN+rVV10 with zero-point terms was off by 0.18 eV on average (8%), and missed our mark on the changes between like reactions (0.28 eV off, or about 100% of their mean size). On those molecules ωB97M-V (7%) and CCSD(T) (5%) met our marks. The highest step of one atom's removal didn't predict the measured activation energies of eight whole etches of Si and SiO₂, and missed our mark. Three of those, all by halogens or their atoms, had a stage for which no path to a stable product was found, and the other five were off by 0.8 eV on average (about 80%). RPBE has no dispersion term, so can put a state that dispersion binds, as it does a large adsorbed molecule, far too high. The methods' agreement is therefore also counted without it. A value “on a cluster” is a hybrid's on the slab, corrected to the named method on a cluster that is cut from it, and so isn't independent of that hybrid's."], "members": [{"member": "amorphous SiO₂ with 4.1 OH per nm²; site 2; (*O)₂SiF₂; bond to *O (a back bond)", "note": "Its own record lists a doubt.", "r²SCAN+rVV10": 1.2, "CCSD(T) on a cluster": 1.36, "HSE06-D3(BJ)": 1.25, "rev-vdW-DF2": 1.16, "RPBE": 1.21, "ωB97M-V": 1.26}, {"member": "α-quartz SiO₂(0001) with 9.7 geminal silanols per nm²; site 1; (*O)₂SiF₂; bond to *O (a back bond)", "note": "Its own record lists a doubt.", "r²SCAN+rVV10": 1.48, "CCSD(T) on a cluster": 1.69, "HSE06-D3(BJ)": 1.58, "rev-vdW-DF2": 1.45, "RPBE": 1.62, "ωB97M-V": 1.58}], "agreement": {"margin": 0.03, "all methods but CCSD(T) on a cluster and RPBE": {"on_each_member's_sign": {"agree": 2, "disagree": 0}, "on_each_pair's_order": {"agree": 1, "disagree": 0}}, "all methods": {"on_each_member's_sign": {"agree": 2, "disagree": 0}, "on_each_pair's_order": {"agree": 1, "disagree": 0}}, "HSE06-D3(BJ) against r²SCAN+rVV10": {"on_each_member's_sign": {"agree": 2, "disagree": 0}, "on_each_pair's_order": {"agree": 1, "disagree": 0}, "mean_difference": 0.075, "mean_absolute_difference_as_percent_of_the_mean_size": 5.6, "mean_absolute_difference_in_changes_between_members_as_percent_of_their_mean_size": 17.9}, "rev-vdW-DF2 against r²SCAN+rVV10": {"on_each_member's_sign": {"agree": 2, "disagree": 0}, "on_each_pair's_order": {"agree": 1, "disagree": 0}, "mean_difference": -0.035, "mean_absolute_difference_as_percent_of_the_mean_size": 2.6, "mean_absolute_difference_in_changes_between_members_as_percent_of_their_mean_size": 3.6}, "ωB97M-V against r²SCAN+rVV10": {"on_each_member's_sign": {"agree": 2, "disagree": 0}, "on_each_pair's_order": {"agree": 1, "disagree": 0}, "mean_difference": 0.08, "mean_absolute_difference_as_percent_of_the_mean_size": 6.0, "mean_absolute_difference_in_changes_between_members_as_percent_of_their_mean_size": 14.3}, "CCSD(T) on a cluster against r²SCAN+rVV10": {"on_each_member's_sign": {"agree": 2, "disagree": 0}, "on_each_pair's_order": {"agree": 1, "disagree": 0}, "mean_difference": 0.185, "mean_absolute_difference_as_percent_of_the_mean_size": 13.8, "mean_absolute_difference_in_changes_between_members_as_percent_of_their_mean_size": 17.9}, "RPBE against r²SCAN+rVV10": {"on_each_member's_sign": {"agree": 2, "disagree": 0}, "on_each_pair's_order": {"agree": 1, "disagree": 0}, "mean_difference": 0.075, "mean_absolute_difference_as_percent_of_the_mean_size": 5.6, "mean_absolute_difference_in_changes_between_members_as_percent_of_their_mean_size": 46.4}}}, {"quantity": "the largest rise on the whole way from the reactants to the products, any desorption included, in eV", "methods_and_checks": ["Plane-wave PAW DFT on slabs in the DFT code, with no zero-point terms. A learned potential proposed the structures, r²SCAN+rVV10 converged them, and any other method is a single point on those. Where 17 saddles from the same search were set against experiments, mostly for small molecules on silicon and metals, r²SCAN+rVV10's energy from the gas was off by 0.38 eV on average (70% of their mean size), and too low in 16. Against seven measured activation energies of eliminations from silanes, halodisilanes and germanes in the gas, r²SCAN+rVV10 with zero-point terms was off by 0.18 eV on average (8%), and missed our mark on the changes between like reactions (0.28 eV off, or about 100% of their mean size). On those molecules ωB97M-V (7%) and CCSD(T) (5%) met our marks. The highest step of one atom's removal didn't predict the measured activation energies of eight whole etches of Si and SiO₂, and missed our mark. Three of those, all by halogens or their atoms, had a stage for which no path to a stable product was found, and the other five were off by 0.8 eV on average (about 80%). RPBE has no dispersion term, so can put a state that dispersion binds, as it does a large adsorbed molecule, far too high. The methods' agreement is therefore also counted without it. A value “on a cluster” is a hybrid's on the slab, corrected to the named method on a cluster that is cut from it, and so isn't independent of that hybrid's."], "members": [{"member": "amorphous SiO₂ with 4.1 OH per nm²; site 2; (*O)₂SiF₂; bond to *O (a back bond)", "note": "Its own record lists a doubt.", "r²SCAN+rVV10": 1.2, "CCSD(T) on a cluster": 1.36, "HSE06-D3(BJ)": 1.25, "rev-vdW-DF2": 1.16, "RPBE": 1.21, "ωB97M-V": 1.26}, {"member": "α-quartz SiO₂(0001) with 9.7 geminal silanols per nm²; site 1; (*O)₂SiF₂; bond to *O (a back bond)", "note": "Its own record lists a doubt.", "r²SCAN+rVV10": 1.48, "CCSD(T) on a cluster": 1.69, "HSE06-D3(BJ)": 1.58, "rev-vdW-DF2": 1.45, "RPBE": 1.62, "ωB97M-V": 1.58}], "agreement": {"margin": 0.03, "all methods but CCSD(T) on a cluster and RPBE": {"on_each_member's_sign": {"agree": 2, "disagree": 0}, "on_each_pair's_order": {"agree": 1, "disagree": 0}}, "all methods": {"on_each_member's_sign": {"agree": 2, "disagree": 0}, "on_each_pair's_order": {"agree": 1, "disagree": 0}}, "HSE06-D3(BJ) against r²SCAN+rVV10": {"on_each_member's_sign": {"agree": 2, "disagree": 0}, "on_each_pair's_order": {"agree": 1, "disagree": 0}, "mean_difference": 0.075, "mean_absolute_difference_as_percent_of_the_mean_size": 5.6, "mean_absolute_difference_in_changes_between_members_as_percent_of_their_mean_size": 17.9}, "rev-vdW-DF2 against r²SCAN+rVV10": {"on_each_member's_sign": {"agree": 2, "disagree": 0}, "on_each_pair's_order": {"agree": 1, "disagree": 0}, "mean_difference": -0.035, "mean_absolute_difference_as_percent_of_the_mean_size": 2.6, "mean_absolute_difference_in_changes_between_members_as_percent_of_their_mean_size": 3.6}, "ωB97M-V against r²SCAN+rVV10": {"on_each_member's_sign": {"agree": 2, "disagree": 0}, "on_each_pair's_order": {"agree": 1, "disagree": 0}, "mean_difference": 0.08, "mean_absolute_difference_as_percent_of_the_mean_size": 6.0, "mean_absolute_difference_in_changes_between_members_as_percent_of_their_mean_size": 14.3}, "CCSD(T) on a cluster against r²SCAN+rVV10": {"on_each_member's_sign": {"agree": 2, "disagree": 0}, "on_each_pair's_order": {"agree": 1, "disagree": 0}, "mean_difference": 0.185, "mean_absolute_difference_as_percent_of_the_mean_size": 13.8, "mean_absolute_difference_in_changes_between_members_as_percent_of_their_mean_size": 17.9}, "RPBE against r²SCAN+rVV10": {"on_each_member's_sign": {"agree": 2, "disagree": 0}, "on_each_pair's_order": {"agree": 1, "disagree": 0}, "mean_difference": 0.075, "mean_absolute_difference_as_percent_of_the_mean_size": 5.6, "mean_absolute_difference_in_changes_between_members_as_percent_of_their_mean_size": 46.4}}}, {"quantity": "the saddle's energy from the gas, in eV", "methods_and_checks": ["Plane-wave PAW DFT on slabs in the DFT code, with no zero-point terms. A learned potential proposed the structures, r²SCAN+rVV10 converged them, and any other method is a single point on those. Where 17 saddles from the same search were set against experiments, mostly for small molecules on silicon and metals, r²SCAN+rVV10's energy from the gas was off by 0.38 eV on average (70% of their mean size), and too low in 16. Against seven measured activation energies of eliminations from silanes, halodisilanes and germanes in the gas, r²SCAN+rVV10 with zero-point terms was off by 0.18 eV on average (8%), and missed our mark on the changes between like reactions (0.28 eV off, or about 100% of their mean size). On those molecules ωB97M-V (7%) and CCSD(T) (5%) met our marks. The highest step of one atom's removal didn't predict the measured activation energies of eight whole etches of Si and SiO₂, and missed our mark. Three of those, all by halogens or their atoms, had a stage for which no path to a stable product was found, and the other five were off by 0.8 eV on average (about 80%). RPBE has no dispersion term, so can put a state that dispersion binds, as it does a large adsorbed molecule, far too high. The methods' agreement is therefore also counted without it. A value “on a cluster” is a hybrid's on the slab, corrected to the named method on a cluster that is cut from it, and so isn't independent of that hybrid's."], "members": [{"member": "amorphous SiO₂ with 4.1 OH per nm²; site 2; (*O)₂SiF₂; bond to *O (a back bond)", "note": "Its own record lists a doubt.", "r²SCAN+rVV10": 0.44, "CCSD(T) on a cluster": 0.7, "HSE06-D3(BJ)": 0.58, "rev-vdW-DF2": 0.48, "RPBE": 0.84, "ωB97M-V": 0.58}, {"member": "α-quartz SiO₂(0001) with 9.7 geminal silanols per nm²; site 1; (*O)₂SiF₂; bond to *O (a back bond)", "note": "Its own record lists a doubt.", "r²SCAN+rVV10": 0.78, "CCSD(T) on a cluster": 1.06, "HSE06-D3(BJ)": 0.95, "rev-vdW-DF2": 0.84, "RPBE": 1.26, "ωB97M-V": 0.94}], "agreement": {"margin": 0.03, "all methods but CCSD(T) on a cluster and RPBE": {"on_each_member's_sign": {"agree": 2, "disagree": 0}, "on_each_pair's_order": {"agree": 1, "disagree": 0}}, "all methods": {"on_each_member's_sign": {"agree": 2, "disagree": 0}, "on_each_pair's_order": {"agree": 1, "disagree": 0}}, "HSE06-D3(BJ) against r²SCAN+rVV10": {"on_each_member's_sign": {"agree": 2, "disagree": 0}, "on_each_pair's_order": {"agree": 1, "disagree": 0}, "mean_difference": 0.155, "mean_absolute_difference_as_percent_of_the_mean_size": 25.4, "mean_absolute_difference_in_changes_between_members_as_percent_of_their_mean_size": 8.8}, "rev-vdW-DF2 against r²SCAN+rVV10": {"on_each_member's_sign": {"agree": 2, "disagree": 0}, "on_each_pair's_order": {"agree": 1, "disagree": 0}, "mean_difference": 0.05, "mean_absolute_difference_as_percent_of_the_mean_size": 8.2, "mean_absolute_difference_in_changes_between_members_as_percent_of_their_mean_size": 5.9}, "ωB97M-V against r²SCAN+rVV10": {"on_each_member's_sign": {"agree": 2, "disagree": 0}, "on_each_pair's_order": {"agree": 1, "disagree": 0}, "mean_difference": 0.15, "mean_absolute_difference_as_percent_of_the_mean_size": 24.6, "mean_absolute_difference_in_changes_between_members_as_percent_of_their_mean_size": 5.9}, "CCSD(T) on a cluster against r²SCAN+rVV10": {"on_each_member's_sign": {"agree": 2, "disagree": 0}, "on_each_pair's_order": {"agree": 1, "disagree": 0}, "mean_difference": 0.27, "mean_absolute_difference_as_percent_of_the_mean_size": 44.3, "mean_absolute_difference_in_changes_between_members_as_percent_of_their_mean_size": 5.9}, "RPBE against r²SCAN+rVV10": {"on_each_member's_sign": {"agree": 2, "disagree": 0}, "on_each_pair's_order": {"agree": 1, "disagree": 0}, "mean_difference": 0.44, "mean_absolute_difference_as_percent_of_the_mean_size": 72.1, "mean_absolute_difference_in_changes_between_members_as_percent_of_their_mean_size": 23.5}}}, {"quantity": "the adsorption energy, in eV", "methods_and_checks": ["Plane-wave PAW DFT on slabs in the DFT code, with no zero-point terms. A learned potential proposed the structures, r²SCAN+rVV10 converged them, and any other method is a single point on those. Where 17 saddles from the same search were set against experiments, mostly for small molecules on silicon and metals, r²SCAN+rVV10's energy from the gas was off by 0.38 eV on average (70% of their mean size), and too low in 16. Against seven measured activation energies of eliminations from silanes, halodisilanes and germanes in the gas, r²SCAN+rVV10 with zero-point terms was off by 0.18 eV on average (8%), and missed our mark on the changes between like reactions (0.28 eV off, or about 100% of their mean size). On those molecules ωB97M-V (7%) and CCSD(T) (5%) met our marks. The highest step of one atom's removal didn't predict the measured activation energies of eight whole etches of Si and SiO₂, and missed our mark. Three of those, all by halogens or their atoms, had a stage for which no path to a stable product was found, and the other five were off by 0.8 eV on average (about 80%). RPBE has no dispersion term, so can put a state that dispersion binds, as it does a large adsorbed molecule, far too high. The methods' agreement is therefore also counted without it. A value “on a cluster” is a hybrid's on the slab, corrected to the named method on a cluster that is cut from it, and so isn't independent of that hybrid's."], "members": [{"member": "amorphous SiO₂ with 4.1 OH per nm²; site 2; (*O)₂SiF₂; bond to *O (a back bond)", "note": "Its own record lists a doubt.", "r²SCAN+rVV10": -0.76, "CCSD(T) on a cluster": -0.66, "HSE06-D3(BJ)": -0.67, "rev-vdW-DF2": -0.68, "RPBE": -0.37, "ωB97M-V": -0.68}, {"member": "α-quartz SiO₂(0001) with 9.7 geminal silanols per nm²; site 1; (*O)₂SiF₂; bond to *O (a back bond)", "note": "Its own record lists a doubt.", "r²SCAN+rVV10": -0.7, "CCSD(T) on a cluster": -0.63, "HSE06-D3(BJ)": -0.62, "rev-vdW-DF2": -0.62, "RPBE": -0.36, "ωB97M-V": -0.64}], "agreement": {"margin": 0.03, "all methods but CCSD(T) on a cluster and RPBE": {"on_each_member's_sign": {"agree": 2, "disagree": 0}, "on_each_pair's_order": {"agree": 1, "disagree": 0}}, "all methods": {"on_each_member's_sign": {"agree": 2, "disagree": 0}, "on_each_pair's_order": {"agree": 0, "disagree": 0, "too_close_to_tell": 1}}, "HSE06-D3(BJ) against r²SCAN+rVV10": {"on_each_member's_sign": {"agree": 2, "disagree": 0}, "on_each_pair's_order": {"agree": 1, "disagree": 0}, "mean_difference": 0.085, "mean_absolute_difference_as_percent_of_the_mean_size": 11.6, "mean_absolute_difference_in_changes_between_members_as_percent_of_their_mean_size": 16.7}, "rev-vdW-DF2 against r²SCAN+rVV10": {"on_each_member's_sign": {"agree": 2, "disagree": 0}, "on_each_pair's_order": {"agree": 1, "disagree": 0}, "mean_difference": 0.08, "mean_absolute_difference_as_percent_of_the_mean_size": 11.0, "mean_absolute_difference_in_changes_between_members_as_percent_of_their_mean_size": 0.0}, "ωB97M-V against r²SCAN+rVV10": {"on_each_member's_sign": {"agree": 2, "disagree": 0}, "on_each_pair's_order": {"agree": 1, "disagree": 0}, "mean_difference": 0.07, "mean_absolute_difference_as_percent_of_the_mean_size": 9.6, "mean_absolute_difference_in_changes_between_members_as_percent_of_their_mean_size": 33.3}, "CCSD(T) on a cluster against r²SCAN+rVV10": {"on_each_member's_sign": {"agree": 2, "disagree": 0}, "on_each_pair's_order": {"agree": 0, "disagree": 0, "too_close_to_tell": 1}, "mean_difference": 0.085, "mean_absolute_difference_as_percent_of_the_mean_size": 11.6, "mean_absolute_difference_in_changes_between_members_as_percent_of_their_mean_size": 50.0}, "RPBE against r²SCAN+rVV10": {"on_each_member's_sign": {"agree": 2, "disagree": 0}, "on_each_pair's_order": {"agree": 0, "disagree": 0, "too_close_to_tell": 1}, "mean_difference": 0.365, "mean_absolute_difference_as_percent_of_the_mean_size": 50.0, "mean_absolute_difference_in_changes_between_members_as_percent_of_their_mean_size": 83.3}}}, {"quantity": "the reaction energy, in eV", "methods_and_checks": ["Plane-wave PAW DFT on slabs in the DFT code, with no zero-point terms. A learned potential proposed the structures, r²SCAN+rVV10 converged them, and any other method is a single point on those. Where 17 saddles from the same search were set against experiments, mostly for small molecules on silicon and metals, r²SCAN+rVV10's energy from the gas was off by 0.38 eV on average (70% of their mean size), and too low in 16. Against seven measured activation energies of eliminations from silanes, halodisilanes and germanes in the gas, r²SCAN+rVV10 with zero-point terms was off by 0.18 eV on average (8%), and missed our mark on the changes between like reactions (0.28 eV off, or about 100% of their mean size). On those molecules ωB97M-V (7%) and CCSD(T) (5%) met our marks. The highest step of one atom's removal didn't predict the measured activation energies of eight whole etches of Si and SiO₂, and missed our mark. Three of those, all by halogens or their atoms, had a stage for which no path to a stable product was found, and the other five were off by 0.8 eV on average (about 80%). RPBE has no dispersion term, so can put a state that dispersion binds, as it does a large adsorbed molecule, far too high. The methods' agreement is therefore also counted without it. A value “on a cluster” is a hybrid's on the slab, corrected to the named method on a cluster that is cut from it, and so isn't independent of that hybrid's."], "members": [{"member": "amorphous SiO₂ with 4.1 OH per nm²; site 2; (*O)₂SiF₂; bond to *O (a back bond)", "note": "Its own record lists a doubt. It's to the lowest product found, which is at another bond or site than the path. The path's own is -0.31 eV in r²SCAN+rVV10.", "r²SCAN+rVV10": -0.53, "CCSD(T) on a cluster": -0.45, "HSE06-D3(BJ)": -0.48, "rev-vdW-DF2": -0.53, "RPBE": -0.58, "ωB97M-V": -0.48}, {"member": "α-quartz SiO₂(0001) with 9.7 geminal silanols per nm²; site 1; (*O)₂SiF₂; bond to *O (a back bond)", "note": "Its own record lists a doubt. It's to the lowest product found, which is at another bond or site than the path. The path's own is -0.19 eV in r²SCAN+rVV10.", "r²SCAN+rVV10": -0.45, "CCSD(T) on a cluster": -0.3, "HSE06-D3(BJ)": -0.27, "rev-vdW-DF2": -0.29, "RPBE": 0.11, "ωB97M-V": -0.37}], "agreement": {"margin": 0.03, "all methods but CCSD(T) on a cluster and RPBE": {"on_each_member's_sign": {"agree": 2, "disagree": 0}, "on_each_pair's_order": {"agree": 1, "disagree": 0}}, "all methods": {"on_each_member's_sign": {"agree": 1, "disagree": 1}, "on_each_pair's_order": {"agree": 1, "disagree": 0}}, "HSE06-D3(BJ) against r²SCAN+rVV10": {"on_each_member's_sign": {"agree": 2, "disagree": 0}, "on_each_pair's_order": {"agree": 1, "disagree": 0}, "mean_difference": 0.115, "mean_absolute_difference_as_percent_of_the_mean_size": 23.5, "mean_absolute_difference_in_changes_between_members_as_percent_of_their_mean_size": 162.5}, "rev-vdW-DF2 against r²SCAN+rVV10": {"on_each_member's_sign": {"agree": 2, "disagree": 0}, "on_each_pair's_order": {"agree": 1, "disagree": 0}, "mean_difference": 0.08, "mean_absolute_difference_as_percent_of_the_mean_size": 16.3, "mean_absolute_difference_in_changes_between_members_as_percent_of_their_mean_size": 200.0}, "ωB97M-V against r²SCAN+rVV10": {"on_each_member's_sign": {"agree": 2, "disagree": 0}, "on_each_pair's_order": {"agree": 1, "disagree": 0}, "mean_difference": 0.065, "mean_absolute_difference_as_percent_of_the_mean_size": 13.3, "mean_absolute_difference_in_changes_between_members_as_percent_of_their_mean_size": 37.5}, "CCSD(T) on a cluster against r²SCAN+rVV10": {"on_each_member's_sign": {"agree": 2, "disagree": 0}, "on_each_pair's_order": {"agree": 1, "disagree": 0}, "mean_difference": 0.115, "mean_absolute_difference_as_percent_of_the_mean_size": 23.5, "mean_absolute_difference_in_changes_between_members_as_percent_of_their_mean_size": 87.5}, "RPBE against r²SCAN+rVV10": {"on_each_member's_sign": {"agree": 1, "disagree": 1}, "on_each_pair's_order": {"agree": 1, "disagree": 0}, "mean_difference": 0.255, "mean_absolute_difference_as_percent_of_the_mean_size": 62.2, "mean_absolute_difference_in_changes_between_members_as_percent_of_their_mean_size": 762.5}}}]}